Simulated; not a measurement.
{"formula": "K2AgIn3Se6", "space_group": "C2/c", "property": "relaxed structure and ground state", "method": {"name": "BEEF-vdW", "program": "VASP 6.6.1", "in_general": "The crystal is relaxed with density functional theory in VASP, a plane-wave PAW code, using BEEF-vdW, a nonlocal van der Waals functional that was trained on molecules, solids and surfaces, with spin. DFT starts from a learned potential's guess (PET-MAD or PET-OMat) where that lies near the starting structure, and from the starting structure too where the guess goes far. A few collinear magnetic orders are tried wherever a moment survives, and the relaxation keeps the starting symmetry unless such an order lowers it. All this is at 0 K, for perfectly ordered crystals, without zero-point energy, spin–orbit coupling or a Hubbard U. VASP gives the energies, forces and stresses, and our own optimiser moves the atoms and the cell, with the stress corrected for the finite cutoff."}, "values": {"volume_Å3_per_atom": 32.46, "density_g_per_cm3": 4.28, "formation_energy_eV_per_atom": -0.772, "band_gap_eV": 1.08, "least_direct_gap_eV": 1.08, "magnetic_order": "none"}, "structure": {"cell": {"a": 12.008, "b": 11.987, "c": 21.881, "beta": 98.3}, "sites": [["K", "8f", 0.0684, 0.1767, 0.0833], ["K", "8f", 0.1545, 0.4504, 0.4165], ["Ag", "4e", 0, 0.0633, 0.25], ["Ag", "4e", 0, 0.5666, 0.25], ["In", "8f", 0.0366, 0.1847, 0.8891], ["In", "8f", 0.2131, 0.4356, 0.6118], ["In", "8f", 0.2459, 0.1857, 0.75], ["Se", "8f", 0.0452, 0.3346, 0.5397], ["Se", "8f", 0.1017, 0.4264, 0.1749], ["Se", "8f", 0.1167, 0.0549, 0.674], ["Se", "8f", 0.1418, 0.2026, 0.3255], ["Se", "8f", 0.1567, 0.0354, 0.9605], ["Se", "8f", 0.1567, 0.3157, 0.8265]], "relaxed_in": "BEEF-vdW", "starting_structure": "a calculated one from the Materials Project", "before_relaxation": {"space_group": "C2/c", "cell": {"a": 11.748, "b": 11.724, "c": 21.384, "beta": 98.1}, "sites": [["K", "8f", 0.0699, 0.1773, 0.0831], ["K", "8f", 0.1549, 0.4498, 0.4168], ["Ag", "4e", 0, 0.0625, 0.25], ["Ag", "4e", 0, 0.5653, 0.25], ["In", "8f", 0.0351, 0.1862, 0.8886], ["In", "8f", 0.2146, 0.4369, 0.6117], ["In", "8f", 0.2471, 0.186, 0.75], ["Se", "8f", 0.0483, 0.334, 0.5393], ["Se", "8f", 0.1006, 0.4261, 0.1748], ["Se", "8f", 0.1171, 0.0544, 0.6744], ["Se", "8f", 0.1397, 0.201, 0.3254], ["Se", "8f", 0.1564, 0.0385, 0.9609], ["Se", "8f", 0.1556, 0.3175, 0.8257]]}}, "notes_on_the_results": {"notes": ["Relaxed K₂AgIn₃Se₆: space group C2/c, 48 atoms in the primitive cell, 32.46 Å³ per atom, 4.28 g/cm³", "Neighbours: K1 and K2 have 7 Se at 3.41 to 3.74 Å. Ag1 and Ag2 have 4 Se at 2.72 to 2.76 Å [AgSe₄ tetrahedron, angles 105 to 118°]. In1, In2 and In3 have 4 Se at 2.62 to 2.67 Å [InSe₄ tetrahedron, angles 100 to 120°]. Se1 and Se5 have 2 In at 2.66 to 2.67 Å (106° apart) and 3 K at 3.41 to 3.74 Å. Se2, Se3, Se4 and Se6 have 2 In at 2.62 to 2.64 Å, 1 Ag at 2.72 to 2.76 Å and 2 K at 3.41 to 3.61 Å.", "Formation energy: −0.772 eV per atom, from bcc K (space group Im-3m), fcc Ag (space group Fm-3m), tetragonal In (space group I4/mmm) and trigonal Se (space group P3_121).", "Magnetism: no moments survive from a start with parallel spins.", "Band gap (BEEF-vdW): 1.08 eV, direct, at Γ."]}, "run_times": {"this_calculation": ["The learned potential PET-MAD, first guess at the structure, which DFT may not use (48 atoms): 10 s on 4 vCPUs (AMD EPYC).", "VASP, BEEF-vdW single point, 2 runs (48 atoms): 17 min (9 k-points, spin-polarised, light settings) and 30 min (16 k-points) on 32 vCPUs (AMD EPYC).", "The learned potential PET-OMat, finite-difference Hessian to precondition DFT's relaxation (48 atoms): 20 s on 4 vCPUs (Intel Xeon).", "VASP, BEEF-vdW relaxation (48 atoms, 9 k-points, 3 steps): 34 min on 32 vCPUs (AMD EPYC).", "VASP, BEEF-vdW single point with band energies (48 atoms, 9 k-points, bands at 45 k-points): 1.9 h on 32 vCPUs (AMD EPYC).", "Together these used 104 vCPU-hours."]}}